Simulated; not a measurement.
{"reaction": "SnMe3(SH) → SnMe3 + SH", "what": "Loss of SH from trimethyl(sulfanyl)tin as a radical, in the gas", "ligands": {"Me": "methyl", "SH": "sulfanyl"}, "about": "Each species is calculated as one uncharged molecule in vacuum, in its lowest form found, whatever its form in a real solid, liquid or vapour. Molecules are chosen to fill series, and some have never been made.", "series": ["Loss of SH from MMe3(SH) as a radical, in the gas", "Loss of X from SnMe3X as a radical, in the gas", "Loss of SH from Sn(SH)Z3 as a radical, in the gas"], "method": {"program": "The DFT code, in Gaussian basis sets, with all electrons and scalar relativity (X2C).", "structures": "Shapes, conformers and spins were searched with the learned potential OrbMol-v2. The lowest few of each spin were then relaxed in PBE0-D3(BJ), which also gave the harmonic vibrations. That used x2c-TZVPPall on C and H, and the energies' basis on other atoms.", "energies": "Single points on those structures, each with a search for lower electronic states, in x2c-TZVPPall (quadruple zeta from K on) with added diffuse functions, and with no counterpoise correction. Open shells are unrestricted, and so is a singlet where that lowers it. Each species has the spin that is lowest in ωB97M-V, which is the main method. ωB97M(2) is a double hybrid.", "CCSD(T)": "On restricted Hartree–Fock orbitals, in x2c-TZVPPall, plus MP2's change on going to x2c-QZVPPall with added diffuse functions. Hf to Hg instead have cc-pwCVTZ-PP and cc-pwCVQZ-PP, with core potentials. The valence is correlated, with any shells just under it, and the rest is frozen. It isn't extrapolated to a complete basis.", "thermal_terms": "An ideal gas at 1 bar, of rigid rotors with PBE0-D3(BJ)'s unscaled harmonic vibrations. The entropy of modes under about 100 cm⁻¹ is damped by Grimme's formula. Only one conformer counts, so entropies and free energies of floppy molecules are rough. All the methods share these terms, and the spin–orbit shift.", "charges_and_bond_orders": "Intrinsic charges and spin populations come from the DFT code's own form of intrinsic atomic orbitals, and bond orders are Wiberg–Mayer indices in similar orbitals.", "spin_orbit_coupling": "Its shift is that of self-consistent two-component PBE0, in a triple-zeta basis with spin–orbit core potentials on heavy atoms. A light degenerate radical has its first-order lowering instead, and a free F, Cl or Br atom has its hydride's shift plus that lowering (an atom's from the DFT code's built-in PBE atom)."}, "check_against_measurements": "This reaction counts as unchecked, as the check had too few cases like it. On 36 measured main-group bond enthalpies (nearly all to H, halogens or alkyls, and none of them to Ga or In), ωB97M-V is off by a mean of 10 kJ/mol (3.1%), and passes the marks that were set beforehand.", "check_of_the_search": "Of 139 random reactions that were searched again, with 2.5 times the effort and other random starts, 0 of 263 species and 2 of 32 saddles came out over 4 kJ/mol lower. The largest fall in a barrier was 41 kJ/mol (13%). The reaction enthalpies moved by a mean of 0.1 kJ/mol (0.04%). That leaves out 1 whose repeat hadn't ended.", "products_less_reactants": {"enthalpy_at_298_K_kJ_per_mol": {"ωB97M-V": 325.0, "PBE0-D3(BJ)": 321.8, "r²SCAN-D4": 314.1, "ωB97M(2)": 328.3, "CCSD(T)": 323.5}, "agreement": "The 5 values agree on its sign. They span 14 kJ/mol, or 4% of ωB97M-V's.", "its_parts_kJ_per_mol": {"ωB97M-V electronic energy": 335.3, "spin–orbit shift": -2.5, "PBE0-D3(BJ) zero-point energy": -10.6, "heating to 298 K": 2.7}, "PBE0-D3(BJ)_entropy_at_298_K_J_per_mol_K": 139, "ωB97M-V_Gibbs_energy_at_1_bar_kJ_per_mol": {"298 K": 283, "500 K": 254, "700 K": 225}, "D3(BJ)_dispersion's_part_of_PBE0's_value_kJ_per_mol": 8.4}, "the_broken_bond_in_PBE0-D3(BJ)": {"ligand": "SH", "distances_Å": {"Sn–S": 2.427}, "bond_order": 0.88, "relaxed_force_constant_N_per_m": 176, "ligand's_intrinsic_charge_e": -0.32, "ligand's_Bader_charge_e": -0.51, "electronic_energy_to_part_the_unrelaxed_fragments_kJ_per_mol": 336, "their_relaxation_afterwards_kJ_per_mol": {"the rest": -4, "the ligand": 0}}, "ceilings_on_the_rate": {"method": "A rough ceiling, as no path was searched: the equilibrium constant, times the rate at which the two products would rejoin if every collision of hard spheres 5 Å across did so, and at most kT/h. A barrier to rejoining, a change of spin or the need to line up makes the real rate lower, perhaps by powers of ten. It's the forward rate alone, in the high-pressure limit, so a small molecule at a reactor's pressure can be far slower, and a surface far faster. The rates aren't checked against measurements, and an error of 10 kJ/mol changes one 8-fold at 300 °C. The methods share their entropies, whose error can be tenfold too, and isn't in the spread.", "200 °C": {"log10_of_the_rate_per_s": {"ωB97M-V": -18.6, "PBE0-D3(BJ)": -18.3, "r²SCAN-D4": -17.4, "ωB97M(2)": -19.0, "CCSD(T)": -18.5}, "spread_across_methods_in_powers_of_ten": 1.6, "in_ωB97M-V": {"set_by": "the products' parting", "ΔH_kJ_per_mol": 325, "log10_of_the_prefactor_of_exp(−ΔH/RT)_per_s": 17.2}}, "300 °C": {"log10_of_the_rate_per_s": {"ωB97M-V": -12.4, "PBE0-D3(BJ)": -12.1, "r²SCAN-D4": -11.4, "ωB97M(2)": -12.7, "CCSD(T)": -12.2}, "spread_across_methods_in_powers_of_ten": 1.3, "in_ωB97M-V": {"set_by": "the products' parting", "ΔH_kJ_per_mol": 324, "log10_of_the_prefactor_of_exp(−ΔH/RT)_per_s": 17.1}}, "400 °C": {"log10_of_the_rate_per_s": {"ωB97M-V": -8.0, "PBE0-D3(BJ)": -7.7, "r²SCAN-D4": -7.1, "ωB97M(2)": -8.2, "CCSD(T)": -7.9}, "spread_across_methods_in_powers_of_ten": 1.1, "in_ωB97M-V": {"set_by": "the products' parting", "ΔH_kJ_per_mol": 323, "log10_of_the_prefactor_of_exp(−ΔH/RT)_per_s": 17.1}}}, "species": [{"species": "SnMe3(SH)", "name": "trimethyl(sulfanyl)tin", "formula": "C3H10SSn", "spin": "singlet", "starts_relaxed": {"by the learned potential": 24, "by DFT, until clearly higher": 2}, "in_PBE0-D3(BJ)": {"bonds_to_the_centre": [{"ligand": "Me", "count": 3, "distances_Å": {"Sn–C": 2.139}, "bond_order": 0.89, "relaxed_force_constant_N_per_m": 218, "ligand's_intrinsic_charge_e": -0.27}, {"ligand": "SH", "count": 1, "distances_Å": {"Sn–S": 2.427}, "bond_order": 0.88, "relaxed_force_constant_N_per_m": 176, "ligand's_intrinsic_charge_e": -0.32}], "angles_degrees": {"C–Sn–C": [111, 112], "C–Sn–S": [104, 108]}, "centre's_charge_e": {"intrinsic": 1.15, "Bader": 1.61}, "dipole_moment_D": 2.43, "highest_filled_level_eV": -6.83, "orbital_gap_eV": 6.31, "zero_point_energy_kJ_per_mol": 307.0, "entropy_at_298_K_J_per_mol_K": 429, "strongest_harmonic_infrared_bands_[cm⁻¹,km/mol]": [[133, 21], [341, 32], [540, 54], [788, 171], [3062, 26]], "atoms_Å": "Sn 0.000 0.000 0.000; C -0.335 -2.112 -0.031; H 0.596 -2.639 0.176; H -1.072 -2.385 0.724; H -0.703 -2.414 -1.010; C 0.831 0.668 1.858; H 1.045 1.735 1.806; H 1.758 0.132 2.059; H 0.128 0.488 2.672; C -1.760 1.112 -0.505; H -2.119 0.802 -1.485; H -2.542 0.939 0.236; H -1.530 2.176 -0.533; S 1.646 0.356 -1.748; H 1.703 1.684 -1.554"}}, {"species": "SnMe3", "name": "trimethyltin", "formula": "C3H9Sn", "spin": "doublet", "⟨S²⟩_in_ωB97M-V": 0.752, "starts_relaxed": {"by the learned potential": 16, "by DFT, until clearly higher": 1}, "in_PBE0-D3(BJ)": {"bonds_to_the_centre": [{"ligand": "Me", "count": 3, "distances_Å": {"Sn–C": 2.164}, "bond_order": 0.91, "relaxed_force_constant_N_per_m": 194, "ligand's_intrinsic_charge_e": -0.28}], "angles_degrees": {"C–Sn–C": [108]}, "centre's_charge_e": {"intrinsic": 0.84, "Bader": 1.14}, "centre's_intrinsic_spin_population": 0.81, "dipole_moment_D": 0.38, "highest_filled_level_eV": -5.3, "orbital_gap_eV": 2.93, "zero_point_energy_kJ_per_mol": 280.2, "entropy_at_298_K_J_per_mol_K": 373, "strongest_harmonic_infrared_bands_[cm⁻¹,km/mol]": [[513, 70], [776, 134], [3052, 39], [3145, 23], [3166, 16]], "atoms_Å": "Sn 0.000 0.000 0.000; C 1.465 -0.328 1.559; H 2.473 -0.183 1.174; H 1.284 0.391 2.361; H 1.377 -1.337 1.961; C -1.965 -0.223 0.880; H -2.063 0.494 1.698; H -2.096 -1.230 1.273; H -2.740 -0.026 0.140; C 0.196 2.050 -0.667; H -0.552 2.279 -1.426; H 0.046 2.709 0.191; H 1.188 2.225 -1.080"}}, {"species": "SH", "name": "sulfanyl radical", "formula": "HS", "smiles": "[SH]", "spin": "doublet", "⟨S²⟩_in_ωB97M-V": 0.753}], "run_times": ["search over shapes, conformers and spins, with the learned potential OrbMol-v2, 3 runs (2 to 15 atoms): 11 to 110 s each on 4 vCPUs (AMD EPYC).", "PBE0-D3(BJ) relaxations and vibrations, in the DFT code (15 atoms): 217 s on 8 vCPUs (AMD EPYC).", "single points in four functionals, with PBE0's charges and bond orders, in the DFT code (15 atoms): 104 s on 8 vCPUs (AMD EPYC).", "PBE0-D3(BJ) relaxations and vibrations, in the DFT code, 2 runs (2 to 13 atoms): 5 to 248 s each on 4 vCPUs (AMD EPYC).", "single points in four functionals, with PBE0's charges and bond orders, in the DFT code, 2 runs (2 to 13 atoms): 8 to 102 s each on 4 vCPUs (AMD EPYC).", "PBE0 single points without and with spin–orbit coupling, in the DFT code, 3 runs (2 to 15 atoms): 4 to 35 s each on 4 vCPUs (AMD EPYC).", "CCSD(T) in a triple-zeta basis, and MP2 in a quadruple-zeta one, in the DFT code, 2 runs (13 to 15 atoms): 99 to 183 s each on 16 vCPUs (AMD EPYC).", "CCSD(T) in a triple-zeta basis, and MP2 in a quadruple-zeta one, in the DFT code (2 atoms): 4 s on 4 vCPUs (AMD EPYC).", "PBE0-D3(BJ) single points of the two unrelaxed fragments, in the DFT code (13 atoms): 9 s on 4 vCPUs (AMD EPYC)."]}